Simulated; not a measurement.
{"formula": "TiFeCoGa", "space_group": "F-43m", "property": "elastic stiffness", "method": {"name": "r²SCAN, from the stresses under strains of about 2% with the atoms relaxed, at 0 K", "program": "dft", "known_error": "In our tests of r²SCAN on semiconductors and insulators without moments, the bulk modulus was typically 6% from the measured one (167 crystals), and the shear modulus 4%, mostly too high (57). The strained cells have tetrahedra with Blöchl's correction."}, "notes": ["The constants are the independent ones, in Voigt's notation.", "The first three moduli are a polycrystal's, as Hill's means of Reuss's and Voigt's bounds, and they give the sound speeds and the Debye temperature. The hydrostatic bulk modulus is a single crystal's, in the limit of zero pressure. The minimum conductivity is Cahill's estimate of what vibrations alone would carry in the same solid fully disordered, at high temperature, and isn't the crystal's.", "An elastically stable crystal can still have unstable vibrations.", "The remaining notes are on the crystal's structure and ground state.", "r²SCAN puts the magnetic metals Cr, Fe and Co too low in energy beside many of their compounds, so one that has been made can seem unstable, most of all where that element is among its competing phases.", "In an intermetallic compound, boride, carbide or silicide of a transition metal, the gap in r²SCAN can be too wide as well as too narrow."], "structure": {"cell": {"a": 5.758}, "sites": [["Ti", "4a", 0, 0, 0], ["Fe", "4c", 0.25, 0.25, 0.25], ["Co", "4d", 0.75, 0.75, 0.75], ["Ga", "4b", 0.5, 0.5, 0.5]], "relaxed_in": "r²SCAN", "starting_structure": "a calculated one from the Materials Project"}, "values": {"bulk_modulus_GPa": 214, "shear_modulus_GPa": 137, "young_modulus_GPa": 339, "poisson_ratio": 0.24, "elastically_stable": true, "elastic_constants_GPa": {"C11": 378, "C12": 132, "C44": 147}, "density_g_per_cm3": 8.09, "hydrostatic_bulk_modulus_GPa": 214, "bulk_modulus_bounds_GPa": [214, 214], "shear_modulus_bounds_GPa": [137, 138], "universal_anisotropy_index": 0.04, "bulk_over_shear_modulus": 1.56, "young_moduli_along_x_y_z_GPa": [310, 310, 310], "linear_compressibilities_along_x_y_z_per_TPa": [1.56, 1.56, 1.56], "longitudinal_sound_speed_km_per_s": 7.01, "transverse_sound_speed_km_per_s": 4.12, "mean_sound_speed_km_per_s": 4.57, "debye_temperature_K": 595, "minimum_lattice_thermal_conductivity_W_per_m_K": 1.6}, "ground_state": {"method": "r²SCAN", "program": "dft", "energy_above_hull_meV_per_atom": 43, "magnetic_order": "none"}, "run_times": {"this_property": ["r²SCAN relaxation in a fixed cell for the elastic constants, 2 runs (4 atoms, 18×18×18 k-mesh): 18 s (3 steps) and 21 s (4 steps) on 16 vCPUs (AMD EPYC)."]}}